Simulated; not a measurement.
{"formula": "Cs3CrO4", "space_group": "C2", "property": "electric field gradients and quadrupole couplings", "method": {"name": "r²SCAN+U (U = 1 eV on Cr)", "program": "dft", "known_error": "In our tests on 74 crystals, none a known magnet or with a U, 83 quadrupole couplings lay typically 10% from the measured ones, but small ones can be far off, and in four salts with nearly degenerate d orbitals Fe's Mössbauer splittings were mostly 1.6 to 3 times too large."}, "notes": ["The gradients are for atoms at rest. Vzz is the tensor's principal value of largest size. A coupling is the size of eQVzz/h, for the isotope's tabulated quadrupole moment Q (Stone, IAEA, INDC(NDS)-0833, 2021). A site's number counts its element's sites in the structure's order.", "The gradients are those of the magnetic state, whose order, uneven filling of the orbitals or slight distortion can give a site a gradient or an asymmetry that the structure's symmetry forbids. Where it makes a site's atoms differ, the largest is given. An NQR line leaves out the hyperfine field of that order, which would split it.", "The remaining notes are on the crystal's structure and ground state.", "r²SCAN+U can choose the wrong magnetic order, or give one to a crystal that really has none.", "With a U, an order of the d orbitals can distort a crystal far more than it really does."], "caution": "Some of these results are doubtful; see the notes after them.", "values": {"sites": {"Cs1": {"Vzz_1e21_V_per_m2": 5.22, "asymmetry": 0.91, "isotope": "133Cs", "quadrupole_coupling_size_MHz": 0.433, "highest_NQR_line_MHz": 0.084}, "Cs2": {"Vzz_1e21_V_per_m2": 10.6, "asymmetry": 0.81, "isotope": "133Cs", "quadrupole_coupling_size_MHz": 0.878, "highest_NQR_line_MHz": 0.175}, "Cr": {"Vzz_1e21_V_per_m2": 8.99, "asymmetry": 0.21, "isotope": "53Cr", "quadrupole_coupling_size_MHz": 32.6, "highest_NQR_line_MHz": 16.4}, "O1": {"Vzz_1e21_V_per_m2": -4.13, "asymmetry": 0.78, "Vzz_axis": "at 89° to its shortest bond (to Cr)", "isotope": "17O", "quadrupole_coupling_size_MHz": 2.56, "highest_NQR_line_MHz": 0.702}, "O2": {"Vzz_1e21_V_per_m2": -3.81, "asymmetry": 0.58, "Vzz_axis": "at 88° to its shortest bond (to Cr)", "isotope": "17O", "quadrupole_coupling_size_MHz": 2.36, "highest_NQR_line_MHz": 0.669}}}, "structure": {"cell": {"a": 10.853, "b": 6.745, "c": 6.333, "beta": 125.19}, "sites": [["Cs", "2a", 0, 0, 0], ["Cs", "4c", 0.239, 0.4921, 0.244], ["Cr", "2b", 0, 0.5378, 0.5], ["O", "4c", 0.0036, 0.6841, 0.7234], ["O", "4c", 0.1607, 0.4003, 0.6439]], "relaxed_in": "r²SCAN+U (U = 1 eV on Cr)", "starting_structure": "a calculated one from the Alexandria database"}, "ground_state": {"method": "r²SCAN+U", "program": "dft", "energy_above_hull_meV_per_atom": 33, "magnetic_order": "ferromagnetic", "kind_of_order_is_decided_in_this_method": false}, "notes_on_the_results": {"notes": ["By Löwdin's projections, O1's p orbital along the axis of Vzz holds 1.70 electrons, and the two across it 1.56 each on average; O2's p orbital along the axis of Vzz holds 1.70 electrons, and the two across it 1.57 each on average. These counts move charge from anions to cations, so they compare only between sites with like neighbours, and to about 0.03 electron. In our tests an imbalance of under 0.2 electron followed the gradient poorly.", "Where the asymmetry is near 1, Vzz's sign and axis say little.", "The remaining notes are on the crystal's structure and ground state.", "The crystal's relaxation began in space group Imm2 with 8 atoms in the primitive cell, and didn't keep that symmetry.", "The crystal lies 33 meV per atom above another structure of this formula, one built by analogy with a form of Cs₃VO₄, in space group Pnma.", "The magnetic order is undecided, since the lowest states are too close to rank with confidence.", "The gap depends on the order: in r²SCAN+U and on the same k-points, another state, with opposed spins and no net moment, has a gap that is 0.09 eV wider.", "The electrons with a U may settle in several states, and this is the lowest that a search found in this cell.", "In our tests on oxides of tetravalent or pentavalent Cr, so narrow a gap in r²SCAN with a U was typically a quarter of HSE06's. So it may be several times too narrow, though the only one that we could set against measurement was too wide."]}, "run_times": {"this_property": ["r²SCAN+U single point with electric field gradients (8 atoms, 6×6×6 k-mesh, spin-polarised): 20 s on 16 vCPUs (AMD EPYC).", "r²SCAN+U single point (8 atoms, 6×6×6 k-mesh, spin-polarised): 24 s on 16 vCPUs (AMD EPYC).", "Together these used 12 vCPU-minutes."]}}